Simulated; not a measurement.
{"formula": "Nb4Pt5Sn5", "space_group": "I-4", "property": "Mössbauer parameters", "of": {"nucleus": "119Sn"}, "method": {"name": "r²SCAN", "program": "dft", "known_error": "In our tests its isomer shifts missed 27 measured ones by 0.12 mm/s on average, and its splittings were typically a quarter off, and too large for tin(II)."}, "notes": ["The parameters are for atoms at rest. Velocities are for the γ ray of 23.87 keV. The splitting has the sign of eQVzz, for the excited level's tabulated quadrupole moment Q of −132 mb (Stone, IAEA, INDC(NDS)-0833, 2021). A site's number counts its element's sites in the structure's order.", "The isomer shift is against CaSnO₃ or SnO₂, from the density at the nucleus by a straight line that is fitted to the measured shifts of 27 sites. How well it ranks similar crystals hasn't been tested.", "Spin–orbit coupling is left out, which can move the gradients at and beside Pt and Sn. In our tests it moved some heavy elements' by next to nothing, and Bi's in Bi₂Se₃ by over half.", "The remaining notes are on the crystal's structure and ground state.", "In an intermetallic compound, boride, carbide or silicide of a transition metal, the gap in r²SCAN can be too wide as well as too narrow."], "structure": {"cell": {"a": 9.83, "c": 6.246}, "sites": [["Nb", "8g", 0.0985, 0.199, 0.2532], ["Pt", "2a", 0, 0, 0], ["Pt", "8g", 0.108, 0.7147, 0.4749], ["Sn", "2c", 0, 0.5, 0.25], ["Sn", "8g", 0.0873, 0.2204, 0.7589]], "relaxed_in": "r²SCAN", "starting_structure": "a calculated one from the Open Quantum Materials Database"}, "values": {"sites": {"Sn1": {"isomer_shift_mm_per_s": 1.58, "quadrupole_splitting_mm_per_s": -1.04, "Vzz_1e21_V_per_m2": 12.6, "asymmetry": 0, "Vzz_axis": "along c"}, "Sn2": {"isomer_shift_mm_per_s": 1.54, "quadrupole_splitting_mm_per_s": 0.97, "Vzz_1e21_V_per_m2": -10.9, "asymmetry": 0.65, "Vzz_axis": "at 87° to its shortest bond (to Pt)"}}, "mean_isomer_shift_mm_per_s": 1.55}, "ground_state": {"method": "r²SCAN", "program": "dft", "energy_above_hull_meV_per_atom": 0, "magnetic_order": "none"}, "notes_on_the_results": {"notes": ["By Löwdin's projections, Sn1's valence shell holds 1.43 s and 2.93 p electrons, of which the p orbital along the axis of Vzz holds 0.88 electrons, and the two across it 1.02 each on average; Sn2's valence shell holds 1.40 s and 2.93 p electrons, of which the p orbital along the axis of Vzz holds 1.06 electrons, and the two across it 0.94 each on average. These counts move charge from anions to cations, so they compare only between sites with like neighbours, and to about 0.03 electron. In our tests an imbalance of under 0.2 electron followed the gradient poorly. In a few test crystals an s electron was worth about +3.6 mm/s of shift, and a p electron −0.4."]}, "run_times": {"this_property": ["r²SCAN single point with electric field gradients (14 atoms, 160 k-points): 30 s on 4 vCPUs (AMD EPYC).", "r²SCAN single point (14 atoms, 160 k-points): 48 s on 4 vCPUs (AMD EPYC).", "Together these used 5.2 vCPU-minutes."]}}